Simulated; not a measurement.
{"formula": "PdIrSe4", "space_group": "P2/m", "property": "Mössbauer parameters", "of": {"nucleus": "193Ir"}, "method": {"name": "r²SCAN+rVV10", "program": "dft", "known_error": "These runs use's own PAW data, which differ from the ground state's."}, "notes": ["Spin–orbit coupling is left out, which can move the gradients at and beside Ir. In our tests it moved some heavy elements' by next to nothing, and Bi's in Bi₂Se₃ by over half."], "values": {"sites": {"Ir": {"isomer_shift_mm_per_s": -0.45, "quadrupole_splitting_mm_per_s": 1.7, "Vzz_1e21_V_per_m2": 11.0, "asymmetry": 0.17, "Vzz_axis": "at 71° to its shortest bond (to Se)"}}}, "structure": {"cell": {"a": 4.973, "b": 3.723, "c": 6.447, "beta": 92.32}, "sites": [["Pd", "1a", 0, 0, 0], ["Ir", "1f", 0, 0.5, 0.5], ["Se", "2m", 0.2661, 0, 0.3563], ["Se", "2n", 0.2516, 0.5, 0.8377]], "relaxed_in": "r²SCAN+rVV10", "starting_structure": "a calculated one from the Alexandria database"}, "ground_state": {"method": "r²SCAN+rVV10", "program": "dft", "energy_above_hull_meV_per_atom": 15, "magnetic_order": "none"}, "notes_on_the_results": {"notes": ["The parameters are for atoms at rest. Velocities are for the γ ray of 73 keV. The splitting has the sign of eQVzz, for the ground level's tabulated quadrupole moment Q of +751 mb (Stone, IAEA, INDC(NDS)-0833, 2021).", "By Löwdin's projections in the DFT code, Ir's d orbitals hold 7.89 electrons, and dxy + dx²−y² − (dxz + dyz)/2 − dz² is +0.01, with z along the axis of Vzz. These counts move charge from anions to cations, so they compare only between sites with like neighbours, and to about 0.03 electron. A positive imbalance makes Vzz more positive, but uneven p orbitals, which aren't counted, often outweigh it.", "The isomer shift is against Ir metal, from the density at the nucleus by a straight line that is fitted to the measured shifts of 7 sites. So few sites make the known error itself unsure, and five of them are complex ions, which we calculated in salts of our own choice."]}, "run_times": {"this_property": ["r²SCAN+rVV10 single point with electric field gradients (6 atoms, 3,240 k-points): 63 s on 16 vCPUs (Intel Xeon).", "r²SCAN+rVV10 single point with electric field gradients on a coarser k-mesh as a check (6 atoms, 1,512 k-points): 87 s on 4 vCPUs (Intel Xeon).", "r²SCAN+rVV10 single point (6 atoms, 720 k-points): 12 s on 16 vCPUs (AMD EPYC).", "Together these used 26 vCPU-minutes."]}}